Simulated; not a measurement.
{"formula": "Pd2MnSn", "space_group": "Fm-3m", "property": "relaxed structure and ground state", "method": {"name": "PBEsol", "program": "dft", "in_general": "The crystal is relaxed with density functional theory in a plane-wave PAW code, using PBEsol, a GGA functional, with spin. DFT starts from a learned potential's guess (PET-MAD or PET-OMat) where that lies near the starting structure, and from the starting structure too where the guess goes far. A few collinear magnetic orders are tried wherever a moment survives, and the relaxation keeps the starting symmetry unless such an order lowers it. All this is at 0 K, for perfectly ordered crystals, without zero-point energy, spin–orbit coupling, a Hubbard U or long-range dispersion forces."}, "values": {"volume_Å3_per_atom": 15.78, "density_g_per_cm3": 10.17, "formation_energy_eV_per_atom": -0.357, "band_gap_eV": 0.0, "magnetic_order": "ferromagnetic", "net_spin_moment_μB_per_formula_unit": 4.11, "largest_atomic_spin_moment_μB": 3.85}, "structure": {"cell": {"a": 6.32}, "sites": [["Pd", "8c", 0.25, 0.25, 0.25], ["Mn", "4a", 0, 0, 0], ["Sn", "4b", 0.5, 0.5, 0.5]], "relaxed_in": "PBEsol", "starting_structure": "a measured one from the Crystallography Open Database", "before_relaxation": {"space_group": "Fm-3m", "cell": {"a": 6.383}, "sites": [["Pd", "8c", 0.25, 0.25, 0.25], ["Mn", "4a", 0, 0, 0], ["Sn", "4b", 0.5, 0.5, 0.5]]}}, "measured": ["Measured at an unlisted temperature: a = 6.383 Å (Physica Status Solidi, Sectio A: Applied Research 3, 959, 1970; COD 1538726). The relaxed volume is 2.9% smaller."], "notes_on_the_results": {"notes": ["Relaxed Pd₂MnSn: space group Fm-3m, 4 atoms in the primitive cell, 15.78 Å³ per atom, 10.17 g/cm³", "Neighbours: Pd has 4 Sn at 2.74 Å, 4 Mn at 2.74 Å and 6 Pd at 3.16 Å. Mn has 8 Pd at 2.74 Å and 6 Sn at 3.16 Å. Sn has 8 Pd at 2.74 Å and 6 Mn at 3.16 Å.", "Formation energy: −0.357 eV per atom, from fcc Pd (space group Fm-3m), α-Mn (space group I-43m, taken as ferrimagnetic, unlike the real metal) and white Sn (space group I4_1/amd; PBEsol puts this form 26 meV per atom lower than grey Sn).", "Magnetism: ferromagnetic, with a net moment of 4.11 μB per formula unit (μ₀M = 0.760 T). The moments within atomic spheres, whose radii are about 0.4 of each atom's shortest bond and so grow with it, are Pd 0.09, Mn 3.85, Sn −0.03 μB.", "This is the lowest state found from five collinear starts. On the structure relaxed from parallel spins, rougher runs with fewer k-points give the states these energies in meV per Mn, by the share of Mn–Mn pairs that are opposed: parallel, 0; 2/3 at 4.47 Å and 1/3 at 6.32 Å, +33; 1/4 at 4.47 Å and half at 6.32 Å, +40; half at 4.47 Å and all at 6.32 Å, +45. With each relaxed and with the full k-points, the best other state of short period lies 48 meV per Mn higher. An order that turns over less often, as with two layers up and two down, or unevenly, as with one spin in four, lies closer to parallel spins, at +33 meV per Mn in the rougher runs, but isn't counted as the best other state. The list leaves out further states, from +76 up.", "Band gap (PBEsol): none, so it is a metal. The density of states at the Fermi level, averaged over about 0.1 eV, is 0.44 per eV per atom. Its spin polarisation is 14%, in favour of the minority spin."]}, "run_times": {"this_calculation": ["PBEsol single point, 7 runs (spin-polarised): from 4 s (4 atoms, 5×5×5 k-mesh) to 17 s (8 atoms, 256 k-points, light settings) on 4 vCPUs (AMD EPYC), summing to 85 s.", "PBEsol relaxation, 2 runs (4 atoms, spin-polarised): 6 s (8×8×8 k-mesh, 5 steps) and 15 s (15×15×15 k-mesh, 4 steps) on 4 vCPUs (AMD EPYC).", "PBEsol relaxation (8 atoms, 338 k-points, spin-polarised, 4 steps): 5 s on 16 vCPUs (AMD EPYC).", "PBEsol single point with band energies (4 atoms, 15×15×15 k-mesh, bands at 132 k-points, spin-polarised): 9 s on 4 vCPUs (AMD EPYC).", "Together these used 9.0 vCPU-minutes."]}}